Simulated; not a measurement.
{"title": "On bare NiO(100), one Ni atom takes 1 acnac", "sort": "removal by an acid", "process": "A model of a step in thermal atomic layer etching. Materials and reagents are varied systematically, so this pair needn't be a known or workable etch.", "surface": "bare NiO(100). The reacting atom is one of the top Ni atoms, chosen for its low coordination. It starts with 5 O as neighbours.", "notation": "Each energy is that of its equation's right side less the left, so it's negative where energy is released. What isn't in square brackets is a gas. acnac is 4-iminopent-2-en-2-olate.", "series": [{"series": "On oxides, a metal atom takes 1 acnac", "what_changes": "the surface", "here": "bare NiO(100)"}, {"series": "On the (100) face of a rock-salt oxide, a metal atom takes 1 acnac", "what_changes": "the compound", "here": "NiO"}, {"series": "On bare NiO(100), one Ni atom takes 1 of an anionic ligand", "what_changes": "the ligand", "here": "acnac"}, {"series": "On bare NiO(100), one Ni atom takes one acnac after another", "what_changes": "their number", "here": 1}], "method": {"slab": "The slab was cut from the crystal, at r²SCAN+rVV10's lattice, as a stoichiometric and nonpolar one whose ending the learned potential PET-MAD chose. Both its sides were relaxed in r²SCAN+rVV10 before its lowest atoms were held. Its ions start in high spin, in an antiferromagnetic order. The searches for lower electronic states keep that order, and no Hubbard U is used. For this record DFT relaxed all but the 64 held atoms of the slab's 160 (Ni₈₀O₈₀), in a periodic cell of 11.75 by 12.08 Å at 76° (1.38 nm²) that is 27.5 Å high.", "dft": "Plane-wave PAW DFT in our DFT code, with a cutoff of 570 eV (around which the plane waves fade out), the Γ point alone, Gaussian smearing of 0.02 eV and a dipole correction. Each gas is one molecule in a box, at the same cutoff. Structures were converged on r²SCAN+rVV10's own forces, to 0.03 eV/Å unless a doubt says otherwise, by our optimiser, in which a learned potential only chooses the next point. Each energy is then a single point with a search for lower electronic states, magnetic ones included. The values in HSE06-D3(BJ), rev-vdW-DF2, RPBE and ωB97M-V are such single points on r²SCAN+rVV10's structures, and not those methods' own minima or saddles. RPBE has no dispersion term, so can put a state that dispersion binds, as it does a large adsorbed molecule, far too high.", "search": "Each changed surface was searched with the potential PET-MAD-S 1.6, learned from r²SCAN without spin, with D3(BJ) added, in 576 relaxations from random starts, short hot dynamics, ligands placed anew, hops of anions and hops of protons. That potential was shown Mg in place of Ni, and Zn for the reacting atom, and in a second search Ni itself there, for low spin. The lowest forms were then annealed and ranked again by a second learned potential, for further starts. Only forms in which every ligand is whole and bonded to the reacting atom, and no other metal atom has moved by over 1.6 Å, were counted. Those counts include a deeper search, from new starts and with more moves of anions, for the surface with 1 acnac on its Ni atom and 1 H on its O atoms. Molecules' shapes and spins were searched with the learned potential OrbMol-v2. DFT relaxed the lowest one or few of each, and its own lowest is given. A lower form may exist."}, "known_errors": ["This sort missed our check against whether acetylacetone etches oxide powders continuously, a little or not at all, which tests only an order. Over 9 cases, the energy of an atom's whole removal from one flat face in r²SCAN+rVV10 put 7 of 20 like pairs (35%) in the measured order, where the mark was 75% and chance gives 50%. So these energies alone don't tell which oxides an acid etches. No other acid was tested. Split afterwards, 4 of 6 pairs of one valence were right, but only 3 of the other 14. The likely reason is that these energies lack the entropy of the gas that is used up, and so favour a metal that takes more ligands.", "A search with twice the effort and another seed led DFT to a form of one of the changed surfaces over 0.1 eV lower in 11 of 46 repeated cases (by up to 1.33 eV). Those repeats were made without any deeper search. On halides, slabs with 1.5 to 2.1 times the atoms changed 12 cases' energies by 0.076 eV on average (2.1% of their mean size), and by at most 0.22. VASP, on the same structures and where it found the same total moments, changed 26 cases' energies by 0.035 eV on average (1.3% of their mean size), and by at most 0.18. A finer k-mesh changed 24 cases' energies by 0.007 eV on average (0.2% of their mean size), and by at most 0.08.", "With two or more ligands on the atom, one search alone can miss a far lower form. ", "Molecules and crystals passed our check of the changes between like cases, against measured or tabulated enthalpies, which include the vibrations that these energies lack. r²SCAN+rVV10's mean errors, with their shares of the enthalpies' mean size, were 0.17 eV (5%) for 19 sublimations of halides, 0.10 eV (9%) for 13 gaseous dimers and adducts, 0.31 eV (33%) for 9 gas reactions that each exchange two to four F for Cl (half of it from InF₃ alone) and 0.33 eV (35%) for 4 reactions that form gaseous acetylacetonates. In the first two groups its values mostly lie above the enthalpies. On r²SCAN+rVV10's structures the four shares were 4, 8, 50 and 52% in HSE06-D3(BJ); 11, 10, 39 and 46% in rev-vdW-DF2; 43, 42, 41 and 53% in RPBE; 4, 5, 35 and 24% in ωB97M-V.", "Energies are electronic ones, extrapolated to no smearing, with no zero-point, thermal or entropy terms and no spin–orbit coupling. They hold for this slab and coverage, and the slab's size wasn't varied for this case.", "These are differences between minima. No barrier was calculated, nor any decomposition of the ligands, and each gas is the one written molecule, though some would condense or form larger ones."], "values": [{"quantity": "energy to take up the last ligand from its acid", "definition": "[the starting surface] + Hacnac → [the surface with 1 acnac on its Ni atom and 1 H on its O atoms]", "eV": {"r²SCAN+rVV10": -1.2, "HSE06-D3(BJ)": -1.1, "rev-vdW-DF2": -0.93, "RPBE": 0.37, "ωB97M-V": -1.1}, "agreement": "The 4 methods with dispersion agree on the sign, and span 0.27 eV, or 22% of r²SCAN+rVV10's value. RPBE, without dispersion, has the opposite sign to r²SCAN+rVV10."}], "notes": ["HSE06-D3(BJ)'s values are less sure, since the program warned of the starting surface and the surface with 1 acnac on its Ni atom and 1 H on its O atoms (dispersion reference change).", "D3's coefficients for Ni switch near these structures, by a step of about 0.07 eV for each such atom, so HSE06-D3(BJ)'s values, and any that build on them, are less sure."], "states": {"about": "All of these are r²SCAN+rVV10's, unless a key names another method. An atom's number is its place in the cell, and a bonded neighbour is any atom within about 1.3 times the sum of the covalent radii. Atoms' moments are Hirshfeld's. A slab's gap and edges are those of the whole thin slab at its k-points, surface states and underside included, so they aren't the material's own. The dipole is the whole cell's, and is positive where its positive end is on top. Numbers differ from state to state. Positions are those of the reacting atom, its ligands and their bonded neighbours, or of the atoms around a vacancy, with the vacuum along +z.", "each": [{"state": "the starting surface", "formula": "Ni₈₀O₈₀", "bonded_neighbours_Å": {"Ni76": "O123 2.05, O131 2.07, O142 2.07, O139 2.08, O138 2.08"}, "bonds_that_tie_it_to_the_surface_Å": {"Ni76": [2.05, 2.07, 2.07, 2.08, 2.08]}, "bader_charges_e": {"Ni76": 1.24}, "moments_muB": {"cell": 0.0, "Ni76": -1.6, "sizes on the other Ni": "1.55 to 1.60"}, "gap_eV": {"r²SCAN+rVV10": 1.92, "HSE06-D3(BJ)": 3.71}, "band_edges_from_the_vacuum_eV": {"r²SCAN+rVV10": {"highest_filled": -4.81, "lowest_empty": -2.89}, "HSE06-D3(BJ)": {"highest_filled": -5.58, "lowest_empty": -1.87}}, "dipole_e_Å": 0.0, "positions_Å": "Ni76 4.41 7.27 14.25; O123 4.41 7.30 12.20; O131 2.94 5.81 14.26; O138 2.94 8.74 14.26; O139 5.88 8.74 14.26; O142 5.88 5.81 14.26"}, {"state": "the surface with 1 acnac on its Ni atom and 1 H on its O atoms", "formula": "Ni₈₀C₅H₉NO₈₁", "other_starts_relaxed_by_dft_lie_higher_by_eV": [0.01, 0.01, 0.01, 0.43, 0.52, 0.52], "bonded_neighbours_Å": {"Ni76": "N167 2.00, O138 2.06, O131 2.12, O139 2.13, O123 2.16", "H176": "O142 0.99"}, "bonds_that_tie_it_to_the_surface_Å": {"Ni76": [2.06, 2.12, 2.13, 2.16]}, "ligands'_bonds_to_metal_atoms_Å": ["acnac: O161–Ni54 1.98, N167–Ni76 2.00"], "rise_from_its_starting_place_Å": 0.17, "bader_charges_e": {"Ni76": 1.26, "O161": -1.25, "N167": -1.24, "sum over the ligands": -0.68}, "moments_muB": {"cell": 0.0, "Ni76": -1.58, "sizes on the other Ni": "1.55 to 1.60"}, "gap_eV": {"r²SCAN+rVV10": 1.89, "HSE06-D3(BJ)": 3.57}, "band_edges_from_the_vacuum_eV": {"r²SCAN+rVV10": {"highest_filled": -4.59, "lowest_empty": -2.7}, "HSE06-D3(BJ)": {"highest_filled": -5.31, "lowest_empty": -1.74}}, "dipole_e_Å": 0.14, "positions_Å": "Ni54 4.35 4.28 14.34; Ni76 4.36 7.34 14.42; O123 4.43 7.28 12.26; O131 2.90 5.81 14.22; O138 2.91 8.79 14.23; O139 5.91 8.79 14.26; O142 6.03 5.83 14.49; O161 4.57 4.64 16.28; C162 3.57 4.78 17.07; C163 2.85 3.52 17.46; C164 3.17 5.99 17.63; C165 3.79 7.25 17.43; C166 3.57 8.26 18.53; N167 4.51 7.57 16.39; H168 3.56 2.84 17.94; H169 2.01 3.70 18.13; H170 2.50 3.01 16.56; H171 2.42 5.94 18.41; H172 4.01 7.91 19.47; H173 4.00 9.23 18.28; H174 2.50 8.39 18.71; H175 4.93 8.50 16.51; H176 5.70 5.73 15.41"}, {"state": "Hacnac", "formula": "C₅H₉NO", "bonded_neighbours_Å": {"H1": "N8 1.02"}, "bader_charges_e": {"H1": 0.51, "O2": -1.21, "N8": -1.28}}]}, "run_times": ["r²SCAN+rVV10 relaxation in our DFT code, with the learned potential PET-MAD choosing the steps, 8 runs (160 to 176 atoms): 346 to 2,567 s each on 16 vCPUs (AMD EPYC, Intel Xeon).", "r²SCAN+rVV10 single point in our DFT code, with a search for lower electronic states, 8 runs (160 to 176 atoms): 182 to 766 s each on 16 vCPUs (AMD EPYC, Intel Xeon, Intel Xeon 6975P-C).", "search for low forms with the learned potential PET-MAD and D3(BJ), 5 runs (161 to 176 atoms): 1,898 to 3,890 s each on 16 vCPUs (AMD EPYC, Intel Xeon).", "search for low forms with the learned potential PET-MAD and D3(BJ) (160 atoms): 2,071 s on 32 vCPUs (AMD EPYC).", "rev-vdW-DF2 single point in our DFT code, with a search for lower electronic states, 2 runs (160 to 176 atoms): 80 to 276 s each on 16 vCPUs (AMD EPYC, Intel Xeon).", "RPBE single point in our DFT code, with a search for lower electronic states, 2 runs (160 to 176 atoms): 66 to 231 s each on 16 vCPUs (AMD EPYC, Intel Xeon).", "HSE06-D3(BJ) single point in our DFT code, with a search for lower electronic states (160 atoms): 31 s on one H200.", "ωB97M-V single point in our DFT code, with a search for lower electronic states (160 atoms): 80 s on one H200.", "anneals by molecular dynamics, and relaxations with a learned potential, and not DFT (176 atoms): 135 s on one shared H100.", "HSE06-D3(BJ) single point in our DFT code, with a search for lower electronic states (176 atoms): 38 s on one H100.", "ωB97M-V single point in our DFT code, with a search for lower electronic states (176 atoms): 119 s on one H100.", "search for a molecule's low forms with the learned potential OrbMol-v2 (16 atoms): 68 s on 8 vCPUs (Intel Xeon).", "r²SCAN+rVV10 relaxation of a molecule in our DFT code, with the learned potential OrbMol-v2 choosing the steps (16 atoms): 30 s on 16 vCPUs (AMD EPYC).", "r²SCAN+rVV10 single point of a molecule in our DFT code, with a search for lower electronic states (16 atoms): 53 s on 8 vCPUs (AMD EPYC).", "rev-vdW-DF2 single point of a molecule in our DFT code, with a search for lower electronic states (16 atoms): 33 s on 8 vCPUs (AMD EPYC).", "RPBE single point of a molecule in our DFT code, with a search for lower electronic states (16 atoms): 18 s on 8 vCPUs (AMD EPYC).", "HSE06-D3(BJ) single point of a molecule in our DFT code, with a search for lower electronic states (16 atoms): 19 s on one H200.", "ωB97M-V single point of a molecule in our DFT code, with a search for lower electronic states (16 atoms): 20 s on one H200."]}